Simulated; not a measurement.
{"formula": "SrMgGe", "space_group": "Pnma", "property": "phonon spectrum", "method": {"name": "harmonic phonons by finite displacements in r²SCAN", "program": "The DFT code for the forces and phonopy 4.13 for the interpolation, with our own scripts for the force constants and sums", "known_error": "In our tests of r²SCAN on insulators without moments, the highest optical frequency at Γ, without any longitudinal shift, was typically 1.3% from the measured one (91 crystals) and the entropy at 298 K 1.2% (62), with nine in ten within about 6 and 4%, but one soft polar mode was 30% too low."}, "notes": ["The force constants are from frozen waves at 9 distinct wavevectors, on a superlattice that is at least 18 Å across.", "The LO–TO splitting is from Born charges and ε∞ found by perturbation theory with r²SCAN.", "The optical frequencies at Γ are without the shift of the longitudinal modes.", "The sums over the modes are given whether or not the crystal survives to each temperature, and leave out anharmonicity and thermal expansion.", "An instability between the calculated wavevectors could be missed, as could a weak one to a uniform strain.", "The Debye temperature is that of a Debye spectrum with the same mean frequency, and can lie far from the usual one, which rests on the sound waves.", "The dispersion's lines are in the reciprocal axes of the conventional cell, and run from Γ up to the wave that doubles the primitive cell. A point with * is interpolated, which is least sure for the lowest branches, and can make a real mode imaginary. At ζ = 0 the longitudinal modes have their shift for that direction.", "Wavevectors q are in the reciprocal axes of the conventional cell.", "The remaining notes are on the crystal's structure and ground state.", "A real form can lie above another if it is made at high pressure or temperature. DFT can also misrank two forms, as r²SCAN puts rutile above anatase, and hcp Co above bcc."], "caution": "The crystal's structure or ground state is in some doubt; see the notes after the results.", "values": {"has_imaginary_modes": false, "highest_frequency_cm-1": 263, "optical_frequencies_at_gamma_cm-1": [82, 86, 92, 92, 93, 97, 99, 105, 112, 114, 120, 120, 122, 123, 125, 127, 129, 131, 138, 143, 149, 176, 206, 206, 207, 222, 226, 234, 238, 238, 244, 252, 252], "highest_longitudinal_frequency_at_gamma_cm-1": 258, "frequencies_at_zone_boundary_cm-1": {"q = (0, 0, 1/2)": [53, 53, 61, 61, 70, 70, 95, 95, 98, 98, 109, 109, 119, 119, 124, 124, 126, 126, 129, 129, 140, 140, 151, 151, 181, 181, 213, 213, 228, 228, 233, 233, 241, 241, 257, 257], "q = (1/2, 0, 0)": [54, 54, 62, 62, 85, 85, 99, 99, 100, 100, 101, 101, 108, 108, 117, 117, 123, 123, 129, 129, 135, 135, 150, 150, 201, 201, 211, 211, 228, 228, 228, 228, 242, 242, 263, 263], "q = (1/2, 0, 1/2)": [69, 69, 71, 71, 79, 79, 81, 81, 104, 104, 108, 108, 113, 113, 123, 123, 124, 124, 125, 125, 134, 134, 144, 144, 187, 187, 215, 215, 228, 228, 235, 235, 240, 240, 258, 258], "q = (0, 1/2, 1/2)": [75, 75, 82, 82, 90, 90, 95, 95, 96, 96, 116, 116, 122, 122, 124, 124, 129, 129, 131, 131, 146, 146, 155, 155, 189, 189, 190, 190, 222, 222, 222, 222, 248, 248, 258, 258], "q = (1/2, 1/2, 1/2)": [79, 79, 79, 79, 93, 93, 93, 93, 105, 105, 105, 105, 111, 111, 111, 111, 136, 136, 136, 136, 152, 152, 152, 152, 190, 190, 190, 190, 222, 222, 222, 222, 256, 256, 256, 256], "q = (1/2, 1/2, 0)": [81, 81, 81, 81, 92, 92, 92, 92, 106, 106, 106, 106, 125, 125, 125, 125, 129, 129, 129, 129, 149, 149, 149, 149, 189, 189, 189, 189, 222, 222, 222, 222, 251, 251, 251, 251], "q = (0, 1/2, 0)": [81, 81, 87, 87, 90, 90, 101, 101, 108, 108, 110, 110, 115, 115, 116, 116, 132, 132, 133, 133, 148, 148, 150, 150, 187, 187, 192, 192, 218, 218, 227, 227, 247, 247, 248, 248]}, "dispersion_cm-1": {"(ζ, 0, 0)": {"ζ = 0": [0, 0, 0, 82, 87, 92, 92, 93, 97, 99, 105, 112, 114, 120, 122, 123, 125, 126, 127, 129, 138, 143, 145, 149, 199, 206, 207, 207, 222, 226, 234, 238, 238, 244, 252, 254], "ζ = 1/4*": [29, 34, 53, 72, 83, 87, 87, 97, 98, 102, 104, 111, 112, 114, 119, 122, 125, 127, 127, 134, 135, 135, 148, 149, 200, 201, 208, 212, 224, 226, 232, 233, 240, 244, 258, 259], "ζ = 1/2": [54, 54, 62, 62, 85, 85, 99, 99, 100, 100, 101, 101, 108, 108, 117, 117, 123, 123, 129, 129, 135, 135, 150, 150, 201, 201, 211, 211, 228, 228, 228, 228, 242, 242, 263, 263]}, "(0, ζ, 0)": {"ζ = 0": [0, 0, 0, 82, 86, 92, 92, 93, 97, 99, 105, 112, 114, 120, 120, 122, 123, 125, 129, 131, 138, 143, 146, 149, 176, 206, 207, 207, 222, 226, 238, 238, 244, 252, 252, 253], "ζ = 1/4*": [53, 60, 78, 86, 86, 91, 93, 95, 96, 104, 105, 108, 118, 118, 123, 128, 128, 131, 135, 138, 141, 143, 146, 147, 184, 192, 197, 203, 218, 221, 224, 235, 236, 249, 251, 255], "ζ = 1/2": [81, 81, 87, 87, 90, 90, 101, 101, 108, 108, 110, 110, 115, 115, 116, 116, 132, 132, 133, 133, 148, 148, 150, 150, 187, 187, 192, 192, 218, 218, 227, 227, 247, 247, 248, 248]}, "(0, 0, ζ)": {"ζ = 0": [0, 0, 0, 82, 86, 92, 92, 97, 97, 99, 105, 112, 114, 120, 122, 123, 125, 127, 129, 131, 138, 139, 149, 152, 176, 206, 207, 214, 222, 226, 234, 238, 238, 244, 252, 258], "ζ = 1/4*": [28, 32, 36, 75, 84, 85, 89, 94, 100, 103, 107, 110, 116, 118, 121, 123, 124, 127, 129, 133, 139, 140, 149, 152, 177, 194, 209, 217, 223, 228, 232, 237, 239, 243, 254, 258], "ζ = 1/2": [53, 53, 61, 61, 70, 70, 95, 95, 98, 98, 109, 109, 119, 119, 124, 124, 126, 126, 129, 129, 140, 140, 151, 151, 181, 181, 213, 213, 228, 228, 233, 233, 241, 241, 257, 257]}}, "density_of_states": {"bin_width_cm-1": 20, "percent_of_modes": [0, 1, 2, 6, 15, 15, 19, 8, 0, 8, 5, 10, 10, 0]}, "mean_frequency_cm-1": 148, "mean_frequency_by_element_cm-1": {"Sr": 107, "Mg": 208, "Ge": 128}, "debye_temperature_of_the_mean_frequency_K": 284, "widest_gap_cm-1": 21, "branch_groups": [{"branches": 24, "range_cm-1": [0, 155], "kinetic_energy_percent": {"Sr": 47, "Ge": 46}}, {"branches": 12, "range_cm-1": [176, 263], "kinetic_energy_percent": {"Mg": 87}}], "zero_point_energy_meV_per_atom": 27.5, "vibrational_free_energy_meV_per_atom": {"50 K": 27, "100 K": 23, "200 K": 2, "298 K": -31, "600 K": -173, "1000 K": -422}, "vibrational_entropy_J_per_K_mol_atoms": {"50 K": 3.8, "100 K": 12.8, "200 K": 26.8, "298 K": 36.1, "600 K": 53.1, "1000 K": 65.7}, "isochoric_heat_capacity_J_per_K_mol_atoms": {"50 K": 8.5, "100 K": 17.2, "200 K": 22.5, "298 K": 23.8, "600 K": 24.6, "1000 K": 24.8}, "isochoric_specific_heat_at_298_K_J_per_g_K": 0.386, "mean_on_site_force_constant_N_per_m": {"Sr": 66, "Mg": 65, "Ge": 76}, "rms_displacement_along_one_axis_at_298_K_Å": {"Sr": 0.101, "Mg": 0.105, "Ge": 0.093}, "rms_displacement_along_one_axis_at_0_K_Å": {"Sr": 0.045, "Mg": 0.061, "Ge": 0.045}, "rms_displacement_by_axis_at_298_K_Å": {"Sr": {"a": 0.099, "b": 0.101, "c": 0.103}, "Mg": {"a": 0.107, "b": 0.099, "c": 0.11}, "Ge": {"a": 0.093, "b": 0.086, "c": 0.101}}}, "structure": {"cell": {"a": 7.842, "b": 4.605, "c": 8.567}, "sites": [["Sr", "4c", 0.0151, 0.25, 0.1834], ["Mg", "4c", 0.1413, 0.25, 0.5629], ["Ge", "4c", 0.2803, 0.25, 0.8914]], "relaxed_in": "r²SCAN", "starting_structure": "a calculated one from the Materials Project"}, "ground_state": {"method": "r²SCAN", "program": "dft", "energy_above_hull_meV_per_atom": 11, "magnetic_order": "none"}, "notes_on_the_results": {"notes": ["The zone's boundary is listed only where a wave doubles the cell. The softest mode there has 54% of its kinetic energy on Sr, 34% on Ge and 12% on Mg, and moves the atoms mostly along a. Sr moves furthest.", "The remaining notes are on the crystal's structure and ground state.", "The crystal lies 11 meV per atom above another structure of this formula, one built by analogy with a form of BaMgGe, in space group P4/nmm.", "In r²SCAN, a gap as narrow as this crystal's is often half the real one, or less."]}, "run_times": {"this_property": ["r²SCAN single point (12 atoms, 256 k-points): 28 s on 4 vCPUs (AMD EPYC).", "r²SCAN single point, 68 runs: from 20 s (12 atoms, 256 k-points) to 4.6 min (48 atoms, 64 k-points) on 16 vCPUs, summing to 87 min.", "r²SCAN DFPT permittivity and Born charges with their ground state (12 atoms, 128 k-points, 686-point k-mesh for the density and further k-points of its own for the field's response): 86 s on 16 vCPUs (AMD EPYC).", "phonopy, phonon spectrum and thermal properties from given force constants (12 atoms): 3 s on 4 vCPUs (AMD EPYC).", "phonopy, phonon density of states from given force constants (12 atoms): 3 s on 4 vCPUs (AMD EPYC).", "phonopy, phonon dispersion from given force constants (12 atoms): 2 s on 4 vCPUs (AMD EPYC).", "Together these used 24 vCPU-hours."]}}